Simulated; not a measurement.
{"formula": "Sc8RuIr2", "space_group": "C2/m", "property": "orbital make-up of the electronic states", "method": {"name": "r²SCAN, with Löwdin's projections of the states", "program": "our DFT code", "known_error": "In our tests on 61 crystals, our DFT code and VASP agreed within 0.05 eV on a centre and 1 point on a share nine times in ten, but another choice of orbitals often changes a share by 10 to 60% of itself, and typically moves a centre by 0.1 eV, or by 0.3 for an early metal's d and 0.7 for a metal's p."}, "notes": ["Our DFT code projects the states on free atoms' orbitals, made orthogonal by Löwdin's method, and our own script averages over energy, so counts and shares are approximate.", "A shell's centre is the mean energy of the middle 80% of its filled states, over all its element's atoms, and its marks are the means around their 10% and 90% points. Its count includes its share of the bonds, so a formally empty shell has one too.", "Energies are from the Fermi level, and states are counted down to −12 eV, or −17 for Sc 3d. A shell may have gaps between its marks, so its centre is a mean and needn't be a level. Weight in a distant band can pull a mark far out, and the centre too.", "Densities of states are of both spins, and are converged to about 5%, except beside narrow peaks and in dips. Those at the Fermi level are averaged over about 0.1 eV, so beside a steep edge they take in its tail.", "The rest of the states lies in shells that aren't named, such as most elements' outer s, or in no orbital, as between the atoms. Most metals' empty p shells aren't projected on, so their neighbours' counts and shares take in part of that weight.", "The d shell of Sc is wide enough to take in part of the neighbours' states, so its weight in the filled states and at the Fermi level can be too high.", "These states are calculated without spin–orbit coupling, which would split Ir 5d."], "structure": {"cell": {"a": 15.87, "b": 4.61, "c": 6.404, "beta": 108.51}, "sites": [["Sc", "4i", 0.0992, 0, 0.4524], ["Sc", "4i", 0.1653, 0, 0.956], ["Sc", "4i", 0.3012, 0, 0.7028], ["Sc", "4i", 0.4716, 0, 0.2087], ["Ru", "2a", 0, 0, 0], ["Ir", "4i", 0.3177, 0, 0.3094]], "relaxed_in": "r²SCAN", "starting_structure": "a calculated one from the Alexandria database"}, "values": {"filled_shells": {"Sc 3d": {"electrons_per_atom": 1.9, "centre_eV": -1.69, "lower_mark_eV": -3.4, "upper_mark_eV": -0.2}, "Ru 4d": {"electrons_per_atom": 7.6, "centre_eV": -2.15, "lower_mark_eV": -2.8, "upper_mark_eV": -1.5}, "Ir 5d": {"electrons_per_atom": 8.1, "centre_eV": -2.88, "lower_mark_eV": -3.4, "upper_mark_eV": -2.0}}, "states_at_the_fermi_level_per_eV_per_atom": 1.06, "mean_states_per_eV_per_atom_in_ranges_from_the_fermi_level": {"−1.5 to 0 eV": 0.66, "−0.3 to 0 eV": 1.04, "0 to 0.3 eV": 1.02, "0 to 1.5 eV": 1.01}, "shares_at_the_fermi_level_percent": {"Sc 3d": 72, "Ir 5d": 5, "Ru 4d": 2, "the rest": 21}, "states_at_the_fermi_level_per_eV_per_atom_of_its_element": {"Sc 3d": 1.05, "Ru 4d": 0.2, "Ir 5d": 0.3}}, "ground_state": {"method": "r²SCAN", "program": "our DFT code", "energy_above_hull_meV_per_atom": 41, "magnetic_order": "none"}, "notes_on_the_results": {"notes": ["Within 1.5 eV of the Fermi level the density of states, per eV and atom and averaged over about 0.1 eV, is highest (1.88) at the upper end of that range. Within 1.5 eV of the Fermi level it is lowest (0.38) at −1.10 eV."]}, "run_times": {"this_property": ["Our DFT code, r²SCAN single point with density of states (11 atoms, 384 k-points, 2,475-point k-mesh for the density of states): 65 s on 16 vCPUs (AMD EPYC)."]}}